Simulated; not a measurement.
{"material": "amorphous SiO₂/largely crystalline HfO₂ with an oxide layer of 50% Nb and 50% Zr, at 10.9×10¹⁴ cations/cm²", "family": "thinner and thicker dipole layers between amorphous silica and largely crystalline hafnia", "design": {"dopant": "Zr", "codopant": "Nb", "share": 50, "cations": 12}, "added_cations_1e14_per_cm2": {"Nb": 5.44, "Zr": 5.44}, "method": "Learned potentials made this structure. NEP89 quenched the two films, and PET-MAD relaxed them, and then, with every mass set to 25 u, melted the middle of the stack at 5000 K, held it at 3200 K for 4.5 ps, cooled it to 1400 K in 9 ps and then to 100 K, and relaxed it. r²SCAN at 500 eV (PAW, Γ point, dipole correction) then relaxed it for up to 12 steps, towards 0.12 eV/Å. Atoms tagged 0 stayed where the potentials put them, and those tagged 2 moved as one body. The undoped stacks' and crystalline oxides' values were calculated beforehand in the DFT code, with the same PAW files. A threshold shift is the vacuum step of a blank, which is the same stack with a layer of HfO₂, less this stack's. The blank's layer has as many cations as this one. What HSE06 adds to the blank is taken from a blank with eight. No cell was tested for whether bonds still join the silica to the hafnia.", "check_against_measurements": "At this dose the method failed its check. With La, Al and Y, mean shifts from the blank were 0.37 V off, where predicting no shift gives 0.29, though the three came out in the measured order. From the stack with no layer, which wasn't the check's zero, they were 0.20 V off. The measured values were interpolated or scaled from other doses, and the other elements and quantities are unchecked at this one. No measured shift was compared for Nb. No measured shift was compared for Zr.", "limits": "There is no silicon channel, gate metal or fixed charge, and the layer was put at the interface by hand. The potentials have no explicit long-range electrostatics. PET-MAD's energies favour large dipoles more than r²SCAN's do, so it probably exaggerates differences between layers. The slab's free faces can set its gap. The melt's height is fixed by an assumed volume for each oxide, which the added thickness mostly repeats.", "note": "This is one small glass. Its step scatters from glass to glass by 0.6 to 1.2 V, depending on the layer, so only the mean of many is a prediction. A state's shares are as the DFT code divides it among the atoms, and another division would give other shares.", "zero_of_the_shifts": "The blank only adds HfO₂ to HfO₂, which should shift nothing, yet its vacuum step lies 0.41 ± 0.05 V from that of the stack with no layer, for an unknown cause. So the zero of these shifts is unsure by about that much, and those from the blank were mostly more negative than the measured ones. This layer's mean shift is negative from the blank and positive from the stack with no layer, so the calculation doesn't show which way it moves a threshold.", "threshold_shift_of_all_cells_V": {"mean": -0.252, "standard_error": 0.07, "cells": 127, "mean_from_the_stack_with_no_layer": 0.148}, "r2SCAN": {"vacuum_step_hafnia_less_silica_eV": -1.215, "slab_gap_eV": 3.396, "highest_filled_state_shares": {"O": 0.96, "Si": 0.02, "Hf": 0.0, "Nb": 0.0, "Zr": 0.01}, "lowest_empty_state_shares": {"O": 0.34, "Si": 0.0, "Hf": 0.02, "Nb": 0.58, "Zr": 0.06}, "threshold_shift_V": 0.471, "largest_force_left_eV_per_angstrom": 0.711, "dopants": {"Nb": {"effective_coordination_number": 4.24, "oxygen_bond_angstrom": 1.898, "share_of_its_oxygens_on_Si": 0.19, "share_of_its_oxygens_on_Hf": 0.23}, "Zr": {"effective_coordination_number": 4.7, "oxygen_bond_angstrom": 2.051, "share_of_its_oxygens_on_Si": 0.33, "share_of_its_oxygens_on_Hf": 0.19}}, "Si_O_Si_bridges": 42, "oxygens_on_one_Si": 12, "O_O_bonds": 0}, "structure_from_the_learned_potentials": {"cell_angstrom": [10.5, 10.5, 31.0], "elements": "O O O Si O Si O Si O O O Si Si O Si O Si O O Si O O O Si Si O O O Si Si O Si O Si O Si O Si O Si O O Si O Si O O O O Si O O O O O O O O O O Si O Si O Si O O O O O Si O Hf Hf O Hf O O O O O O Hf O Hf Hf O Hf O Hf O O O O O Hf Hf Hf O O Hf O Hf O O O O Hf Hf O O O Hf O O O Hf O O Hf O O O Hf O O O O O O Hf O Hf O O O Hf O O Hf O O Hf O Nb O O Zr Nb O O O O O Nb O O O O O O Zr O Nb O O O O O O O O Zr O Zr O O O Nb Zr Zr O Nb", "tags": "111010011010001111101001000000111001010101100100101101010011110010001110222112122122121111221112111212121121212122121122212221212111212212121221111111111111111111111111111111111111111", "positions_angstrom": [[2.594, 5.682, 10.018], [2.773, 2.018, 11.805], [4.519, 0.75, 10.026], [3.048, 6.274, 8.577], [5.623, 5.772, 9.931], [3.704, 4.766, 6.111], [3.866, 1.414, 7.622], [4.297, 1.881, 11.216], [5.913, 8.225, 15.101], [5.513, 8.206, 5.497], [3.233, 1.534, 14.265], [8.765, 9.824, 6.429], [5.03, 0.634, 8.439], [2.208, 0.648, 5.673], [1.791, 8.714, 11.615], [1.658, 9.235, 13.158], [5.618, 7.186, 9.119], [6.872, 9.612, 12.406], [8.877, 1.738, 9.786], [8.962, 6.721, 6.621], [4.782, 3.339, 10.633], [8.94, 5.704, 7.9], [10.147, 10.12, 5.585], [2.744, 6.114, 11.553], [7.987, 1.631, 8.416], [7.657, 6.452, 5.65], [0.04, 3.918, 9.058], [5.44, 9.821, 7.547], [5.764, 9.775, 5.94], [8.961, 4.293, 8.697], [2.576, 4.567, 16.525], [6.855, 8.295, 11.461], [0.872, 1.347, 9.205], [3.611, 1.467, 6.021], [2.461, 5.691, 5.508], [5.336, 4.763, 11.16], [8.666, 0.412, 7.619], [4.824, 1.775, 14.13], [1.766, 6.825, 7.755], [0.836, 10.234, 9.213], [6.324, 6.992, 7.694], [8.256, 4.396, 10.189], [2.017, 2.09, 13.298], [6.371, 1.542, 8.489], [6.106, 6.777, 6.089], [9.535, 9.995, 11.914], [8.414, 3.063, 7.767], [5.112, 5.533, 5.685], [1.901, 9.779, 10.395], [1.471, 6.856, 6.146], [6.113, 8.42, 10.025], [9.957, 9.422, 9.503], [4.819, 0.511, 5.345], [3.618, 1.978, 17.1], [8.879, 8.308, 7.026], [0.106, 2.545, 11.479], [3.632, 4.993, 7.732], [3.628, 3.132, 5.699], [0.444, 7.856, 11.318], [6.598, 4.669, 12.139], [9.64, 8.742, 10.933], [6.096, 7.247, 12.41], [1.202, 9.896, 6.091], [1.726, 8.403, 5.612], [8.126, 4.131, 11.832], [1.096, 9.805, 7.696], [4.09, 7.516, 8.775], [7.354, 10.024, 5.613], [8.338, 7.812, 11.003], [0.74, 1.184, 13.635], [10.415, 2.454, 9.907], [10.402, 6.494, 5.879], [4.195, 9.4, 25.221], [9.452, 9.395, 25.233], [5.342, 0.647, 25.655], [3.009, 9.512, 21.445], [4.71, 2.732, 20.452], [0.416, 2.395, 23.837], [3.365, 7.703, 14.694], [5.667, 5.899, 23.836], [5.338, 4.149, 25.65], [9.929, 5.752, 20.184], [4.191, 5.896, 25.221], [8.198, 2.395, 23.65], [5.694, 0.819, 20.328], [1.533, 0.647, 24.119], [4.206, 7.892, 21.221], [0.524, 7.504, 20.103], [1.817, 2.326, 20.048], [8.5, 5.85, 21.572], [0.418, 9.396, 23.838], [8.193, 5.898, 23.65], [4.329, 0.568, 21.893], [9.726, 4.035, 21.911], [2.136, 4.158, 21.915], [1.528, 7.645, 24.115], [6.204, 4.12, 19.763], [3.136, 2.25, 21.552], [7.136, 4.158, 21.897], [2.902, 0.651, 25.594], [0.428, 0.709, 20.198], [0.095, 7.641, 25.648], [3.142, 6.054, 21.514], [5.337, 7.647, 25.652], [1.915, 5.912, 19.953], [7.017, 0.676, 21.983], [8.156, 0.647, 25.612], [5.907, 7.396, 20.259], [4.192, 2.396, 25.223], [5.128, 4.187, 18.036], [2.941, 5.893, 23.632], [0.913, 0.527, 18.101], [1.529, 4.145, 24.116], [2.946, 9.408, 23.633], [1.728, 0.662, 21.96], [5.673, 9.4, 23.842], [8.463, 2.418, 21.546], [7.052, 7.588, 21.995], [2.898, 4.148, 25.589], [9.45, 2.392, 25.233], [0.413, 5.894, 23.833], [9.49, 7.863, 21.402], [8.152, 7.647, 25.606], [6.783, 4.147, 24.132], [0.095, 4.144, 25.651], [2.856, 7.09, 17.344], [2.945, 2.394, 23.632], [0.235, 7.411, 18.129], [2.899, 7.649, 25.584], [9.536, 0.608, 21.691], [8.262, 9.48, 21.399], [5.552, 7.213, 18.249], [9.447, 5.893, 25.232], [7.882, 4.07, 18.157], [8.152, 4.146, 25.606], [8.202, 9.404, 23.651], [0.61, 4.091, 20.371], [0.099, 0.644, 25.653], [4.848, 5.508, 20.644], [6.787, 0.648, 24.136], [1.794, 7.627, 21.976], [5.672, 2.397, 23.842], [6.782, 7.648, 24.133], [9.346, 9.927, 19.403], [1.522, 8.671, 14.955], [1.463, 9.362, 20.107], [4.948, 5.804, 15.712], [4.907, 6.814, 13.9], [7.539, 9.262, 14.203], [0.901, 6.737, 15.197], [8.474, 0.356, 14.369], [5.088, 3.195, 14.897], [4.55, 9.426, 17.168], [9.168, 1.665, 16.999], [6.05, 10.447, 16.738], [3.088, 7.719, 11.631], [10.455, 9.251, 15.842], [7.272, 5.918, 19.968], [9.999, 4.569, 15.985], [7.137, 2.313, 20.043], [9.79, 2.495, 19.843], [2.881, 0.298, 17.791], [9.219, 4.926, 12.751], [4.532, 7.405, 16.751], [8.068, 2.62, 12.362], [3.796, 10.452, 19.587], [2.419, 9.829, 16.039], [0.478, 4.252, 18.296], [6.609, 9.376, 20.12], [4.138, 5.42, 12.165], [1.562, 3.563, 13.832], [5.683, 0.679, 15.018], [1.057, 5.926, 17.109], [5.211, 1.624, 12.564], [9.61, 10.226, 17.366], [7.69, 9.588, 16.683], [8.68, 7.987, 14.02], [6.019, 1.003, 18.171], [4.178, 3.73, 16.548], [0.321, 5.079, 13.884], [9.461, 1.245, 12.745], [1.557, 5.83, 12.544], [9.405, 3.467, 17.474]]}, "structure_after_r2SCAN": {"cell_angstrom": [10.5, 10.5, 31.0], "elements": "O O O Si O Si O Si O O O Si Si O Si O Si O O Si O O O Si Si O O O Si Si O Si O Si O Si O Si O Si O O Si O Si O O O O Si O O O O O O O O O O Si O Si O Si O O O O O Si O Hf Hf O Hf O O O O O O Hf O Hf Hf O Hf O Hf O O O O O Hf Hf Hf O O Hf O Hf O O O O Hf Hf O O O Hf O O O Hf O O Hf O O O Hf O O O O O O Hf O Hf O O O Hf O O Hf O O Hf O Nb O O Zr Nb O O O O O Nb O O O O O O Zr O Nb O O O O O O O O Zr O Zr O O O Nb Zr Zr O Nb", "tags": "111010011010001111101001000000111001010101100100101101010011110010001110222112122122121111221112111212121121212122121122212221212111212212121221111111111111111111111111111111111111111", "positions_angstrom": [[2.636, 5.652, 10.011], [2.933, 2.067, 11.778], [4.595, 0.707, 10.036], [3.048, 6.274, 8.577], [5.714, 5.747, 9.851], [3.704, 4.766, 6.111], [3.866, 1.414, 7.622], [4.43, 1.894, 11.165], [6.732, 8.461, 14.91], [5.513, 8.206, 5.497], [3.563, 1.995, 14.26], [8.765, 9.824, 6.429], [5.03, 0.634, 8.439], [2.208, 0.648, 5.673], [2.214, 8.883, 11.431], [2.41, 9.489, 12.919], [5.622, 7.18, 9.098], [7.112, 9.533, 12.271], [8.91, 1.754, 9.764], [8.962, 6.721, 6.621], [4.887, 3.301, 10.437], [8.94, 5.704, 7.9], [10.147, 10.12, 5.585], [2.925, 6.214, 11.492], [7.987, 1.631, 8.416], [7.657, 6.452, 5.65], [0.04, 3.918, 9.058], [5.44, 9.821, 7.547], [5.764, 9.775, 5.94], [8.961, 4.293, 8.697], [3.448, 5.047, 16.397], [7.112, 8.238, 11.321], [1.01, 1.496, 9.051], [3.611, 1.467, 6.021], [2.461, 5.691, 5.508], [5.44, 4.684, 11.01], [8.666, 0.412, 7.619], [5.17, 2.171, 14.026], [1.766, 6.825, 7.755], [1.023, 10.392, 9.172], [6.324, 6.992, 7.694], [8.281, 4.382, 10.205], [2.278, 2.326, 13.293], [6.371, 1.542, 8.489], [6.106, 6.777, 6.089], [9.591, 9.935, 12.34], [8.414, 3.063, 7.767], [5.112, 5.533, 5.685], [2.21, 9.915, 10.183], [1.471, 6.856, 6.146], [6.235, 8.366, 9.982], [10.124, 9.838, 9.768], [4.819, 0.511, 5.345], [4.411, 2.446, 16.928], [8.879, 8.308, 7.026], [0.21, 2.371, 11.41], [3.632, 4.993, 7.732], [3.628, 3.132, 5.699], [0.764, 8.164, 11.355], [6.641, 4.579, 12.098], [9.882, 8.933, 11.072], [6.598, 7.11, 12.332], [1.202, 9.896, 6.091], [1.726, 8.403, 5.612], [8.257, 4.178, 11.862], [1.096, 9.805, 7.696], [4.09, 7.516, 8.775], [7.354, 10.024, 5.613], [8.643, 7.925, 10.857], [1.052, 1.351, 13.694], [10.452, 2.44, 9.839], [10.402, 6.494, 5.879], [5.294, 9.801, 24.859], [10.55, 9.796, 24.871], [6.44, 1.048, 25.293], [4.127, 9.916, 21.099], [5.777, 3.104, 20.116], [1.514, 2.796, 23.475], [4.132, 7.498, 14.123], [6.766, 6.3, 23.474], [6.436, 4.55, 25.288], [10.98, 6.22, 19.823], [5.29, 6.297, 24.858], [9.296, 2.796, 23.288], [6.762, 1.179, 19.93], [2.631, 1.048, 23.757], [5.254, 8.277, 20.869], [1.484, 8.033, 19.856], [2.841, 2.754, 19.713], [9.548, 6.246, 21.209], [1.517, 9.797, 23.476], [9.292, 6.299, 23.288], [5.416, 0.965, 21.51], [10.782, 4.417, 21.486], [3.189, 4.584, 21.526], [2.626, 8.046, 23.753], [7.239, 4.491, 19.453], [4.197, 2.664, 21.184], [8.197, 4.538, 21.55], [4.0, 1.052, 25.232], [1.549, 1.085, 19.849], [1.193, 8.042, 25.286], [4.158, 6.456, 21.108], [6.436, 8.048, 25.29], [2.921, 6.386, 19.507], [8.104, 1.056, 21.635], [9.254, 1.048, 25.25], [6.961, 7.786, 19.929], [5.291, 2.797, 24.861], [6.056, 4.554, 17.839], [4.039, 6.294, 23.27], [2.019, 0.712, 17.777], [2.628, 4.546, 23.754], [4.045, 9.808, 23.271], [2.823, 1.071, 21.601], [6.771, 9.8, 23.48], [9.521, 2.779, 21.187], [8.107, 7.969, 21.647], [3.997, 4.549, 25.227], [10.548, 2.793, 24.871], [1.511, 6.295, 23.471], [10.55, 8.21, 21.255], [9.251, 8.048, 25.244], [7.882, 4.548, 23.77], [1.193, 4.544, 25.289], [3.714, 7.631, 16.881], [4.044, 2.795, 23.27], [1.143, 8.082, 17.826], [3.997, 8.05, 25.222], [10.633, 1.032, 21.34], [9.341, 9.866, 21.084], [6.382, 7.526, 17.99], [10.546, 6.294, 24.87], [8.79, 4.271, 17.89], [9.25, 4.547, 25.244], [9.3, 9.805, 23.288], [1.643, 4.515, 19.97], [1.198, 1.045, 25.291], [5.902, 5.899, 20.362], [7.886, 1.049, 23.774], [2.839, 8.015, 21.627], [6.77, 2.798, 23.48], [7.881, 8.049, 23.771], [10.528, 10.057, 19.294], [2.515, 8.763, 14.679], [2.587, 9.758, 19.819], [5.9, 6.064, 15.672], [5.484, 6.215, 13.694], [8.197, 9.06, 13.836], [1.582, 6.909, 15.109], [8.572, 0.338, 14.553], [5.419, 3.786, 14.453], [5.765, 9.816, 16.861], [10.118, 1.692, 16.883], [7.308, 10.852, 16.309], [3.371, 7.764, 11.303], [11.467, 9.459, 15.446], [8.32, 6.313, 19.607], [10.583, 4.57, 15.725], [8.181, 2.65, 19.72], [10.828, 2.849, 19.411], [3.989, 0.566, 17.336], [9.348, 5.064, 12.669], [5.506, 7.852, 16.451], [8.313, 2.706, 12.527], [4.847, 10.855, 19.19], [3.572, 9.945, 15.582], [1.355, 4.646, 17.94], [7.68, 9.758, 19.801], [4.282, 5.375, 12.034], [1.686, 3.806, 13.559], [6.118, 1.322, 15.028], [1.967, 6.395, 16.986], [5.426, 1.788, 12.465], [10.696, 10.145, 17.185], [8.748, 9.734, 16.874], [9.322, 7.706, 13.91], [7.077, 1.411, 17.733], [4.997, 4.149, 16.41], [0.488, 5.374, 13.836], [9.743, 1.378, 12.918], [1.757, 6.137, 12.523], [10.305, 3.531, 17.309]]}, "run_times": ["melt and quench of 2 cells with the learned potential PET-MAD, 64 runs (183 atoms): 2,606 to 5,944 s each on 4 vCPUs (AMD EPYC, Intel Xeon).", "r²SCAN relaxation, 127 runs (183 atoms): 111 to 763 s each on 16 vCPUs (AMD EPYC, Intel Xeon).", "HSE06 single point, 4 runs (183 atoms): 611 to 882 s each on 16 vCPUs (AMD EPYC, Intel Xeon)."]}